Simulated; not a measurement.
{"series": "Knocking Ru, kicked with one shared ligand, off bare Ru(0001), along the normal, after a modification (added Cl)", "what_changes": "the coverage, and with it the site", "about": "These values are gathered from the members' own records, and the series may have further members that aren't given here. A pair of members is compared in the methods that have both. The methods disagree on it if two put it in opposite orders, each by more than any stated margin, and it's otherwise too close to tell if one is within that margin. Signs are counted likewise. A percentage is null where the mean size is within the margin. Agreement between methods doesn't show that they're right.", "quantities": [{"quantity": "the least kick that takes it off, in eV", "methods_and_checks": ["Molecular dynamics in r²SCAN in VASP, on few k-points, with each threshold found to within 3%. Where surfaces are compared, each has one site, chosen for its few bonds to the host, and beside a foreign atom if any is. It needn't be the easiest site. A group's atoms all get the same velocity, and the threshold for a recoil of just one of them could be quite different. A sample was searched again in other functionals. Three thresholds in r²SCAN were checked against electron-beam damage. A threshold's largest part is the energy to free an atom, which was checked by 24 elements' cohesive energies, without zero-point or spin–orbit terms. In r²SCAN those are a mean of 0.36 eV (6%) off, and the differences between elements 0.51 eV (25%), of which 94% have the right sign. The three thresholds meet the marks that were set beforehand, but those differences miss theirs, of 20%, so a comparison between elemental solids is rough."], "members": [{"member": "1 in the cell, or 1.3 per nm²: RuCl from atom 48, with 11 bonds to Ru", "r²SCAN": 8.61}, {"member": "3 in the cell, or 4.0 per nm²: RuCl from atom 58, with 11 bonds to Ru", "r²SCAN": 9.18}, {"member": "4 in the cell, or 5.3 per nm²: RuCl from atom 36, with 11 bonds to Ru", "r²SCAN": 9.08}, {"member": "6 in the cell, or 7.9 per nm²: RuCl from atom 36, with 13 bonds to Cl and Ru", "note": "It probably has to squeeze past another atom.", "r²SCAN": 9.68}]}, {"quantity": "the frozen removal energy, in eV", "methods_and_checks": ["In VASP, on few k-points. The energy to take the kicked atoms far away with every atom frozen, theirs and the slab's, as single points on the r²SCAN structure. The slab and the free atoms are each neutral, and each the lowest that a few starting spins led to. The other methods start from r²SCAN's electronic states, and only rVV10 has long-range dispersion. Nothing relaxes, so it's more than a desorption energy. It can't be measured."], "members": [{"member": "1 in the cell, or 1.3 per nm²: RuCl from atom 48, with 11 bonds to Ru", "r²SCAN": 8.63, "r²SCAN+rVV10": 9.21, "PBEsol": 10.28, "RPBE": 7.56}, {"member": "3 in the cell, or 4.0 per nm²: RuCl from atom 58, with 11 bonds to Ru", "r²SCAN": 8.73, "r²SCAN+rVV10": 9.34, "PBEsol": 10.38, "RPBE": 7.62}, {"member": "4 in the cell, or 5.3 per nm²: RuCl from atom 36, with 11 bonds to Ru", "r²SCAN": 8.47, "r²SCAN+rVV10": 9.09, "PBEsol": 10.13, "RPBE": 7.37}, {"member": "6 in the cell, or 7.9 per nm²: RuCl from atom 36, with 13 bonds to Cl and Ru", "r²SCAN": 8.03, "r²SCAN+rVV10": 8.71, "PBEsol": 9.85, "RPBE": 6.79}], "agreement": {"margin": 0.1, "all methods": {"on_each_member's_sign": {"agree": 4, "disagree": 0}, "on_each_pair's_order": {"agree": 5, "disagree": 0, "too_close_to_tell": 1}}, "r²SCAN+rVV10 against r²SCAN": {"on_each_member's_sign": {"agree": 4, "disagree": 0}, "on_each_pair's_order": {"agree": 5, "disagree": 0, "too_close_to_tell": 1}, "mean_difference": 0.623, "mean_absolute_difference_as_percent_of_the_mean_size": 7.4, "mean_absolute_difference_in_changes_between_members_as_percent_of_their_mean_size": 13.7}, "PBEsol against r²SCAN": {"on_each_member's_sign": {"agree": 4, "disagree": 0}, "on_each_pair's_order": {"agree": 5, "disagree": 0, "too_close_to_tell": 1}, "mean_difference": 1.69, "mean_absolute_difference_as_percent_of_the_mean_size": 20.0, "mean_absolute_difference_in_changes_between_members_as_percent_of_their_mean_size": 23.0}, "RPBE against r²SCAN": {"on_each_member's_sign": {"agree": 4, "disagree": 0}, "on_each_pair's_order": {"agree": 5, "disagree": 0, "too_close_to_tell": 1}, "mean_difference": -1.13, "mean_absolute_difference_as_percent_of_the_mean_size": 13.3, "mean_absolute_difference_in_changes_between_members_as_percent_of_their_mean_size": 23.0}}}]}